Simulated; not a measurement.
{"formula": "AgPbBr4", "space_group": "P2_1/c", "property": "electric field gradients and quadrupole couplings", "method": {"name": "r²SCAN+rVV10", "program": "dft", "known_error": "In our tests on 74 crystals, 83 quadrupole couplings of various elements lay typically 10% from the measured ones, and within 25% four times in five, though small ones can be far off."}, "notes": ["The gradients are for atoms at rest. Vzz is the tensor's principal value of largest size. A coupling is the size of eQVzz/h, for the isotope's tabulated quadrupole moment Q (Stone, IAEA, INDC(NDS)-0833, 2021). A site's number counts its element's sites in the structure's order.", "Spin–orbit coupling is left out, which can move the gradients at and beside Pb. In our tests it moved some heavy elements' by next to nothing, and Bi's in Bi₂Se₃ by over half.", "We haven't compared a gradient at Pb with measurement, so the known error doesn't cover it."], "caution": "Some of these results are doubtful; see the notes after them.", "values": {"sites": {"Ag": {"Vzz_1e21_V_per_m2": -2.16, "asymmetry": 0.9}, "Pb": {"Vzz_1e21_V_per_m2": 7.59, "asymmetry": 0.52}, "Br1": {"Vzz_1e21_V_per_m2": 31.0, "asymmetry": 0.94, "Vzz_axis": "at 19° to its shortest bond (to Ag)", "isotope": "79Br", "quadrupole_coupling_size_MHz": 232, "highest_NQR_line_MHz": 132}, "Br2": {"Vzz_1e21_V_per_m2": 23.8, "asymmetry": 0.98, "isotope": "79Br", "quadrupole_coupling_size_MHz": 178, "highest_NQR_line_MHz": 102}}}, "structure": {"cell": {"a": 7.86, "b": 6.932, "c": 7.536, "beta": 113.74}, "sites": [["Ag", "2a", 0, 0, 0], ["Pb", "2d", 0.5, 0, 0.5], ["Br", "4e", 0.1179, 0.1786, 0.3374], ["Br", "4e", 0.3463, 0.6445, 0.5925]], "relaxed_in": "r²SCAN+rVV10", "starting_structure": "a calculated one from the Alexandria database"}, "ground_state": {"method": "r²SCAN+rVV10", "program": "dft", "energy_above_hull_meV_per_atom": 66, "magnetic_order": "none"}, "notes_on_the_results": {"notes": ["By Löwdin's projections, Br1's p orbital along the axis of Vzz holds 1.66 electrons, and the two across it 1.87 each on average; Br2's p orbital along the axis of Vzz holds 1.67 electrons, and the two across it 1.85 each on average. These counts move charge from anions to cations, so they compare only between sites with like neighbours, and to about 0.03 electron. In our tests such counts followed large changes of a gradient, but not always those of about 10%.", "At Ag and Pb, a coarser mesh of k-points may change the gradient by up to a quarter, or by 0.04 × 10²¹ V/m² where it is small.", "Where the asymmetry is near 1, Vzz's sign and axis say little.", "The remaining notes are on the crystal's structure and ground state.", "The crystal's relaxation moved far from the starting structure.", "In our runs, under 1% of the halogen-rich crystals that began from a measured structure were metals without moments. So the real crystal may distort, split its valences or take moments, and have a gap, though HSE06 seldom opened one in such a metal's own structure."]}, "run_times": {"this_property": ["r²SCAN+rVV10 single point with electric field gradients, 2 runs (12 atoms): 18 s (504 k-points) and 24 s (240 k-points) on 16 vCPUs.", "r²SCAN+rVV10 single point (12 atoms, 240 k-points): 28 s on 16 vCPUs (Intel Xeon).", "Together these used 19 vCPU-minutes."]}}